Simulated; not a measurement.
{"formula": "Sr2Si", "space_group": "Pnma", "property": "point defect", "of": {"defect": "C on Si's site"}, "method": {"name": "DD-RSH-CAM supercell at one k-point, with the atoms held where r²SCAN left them after a search in PBEsol, and corrected for its size", "program": "VASP 6.6.1, with our DFT code for the band gap and the permittivities, and pydefect 0.10.1 for the correction", "known_error": "This sort of defect wasn't checked systematically, but donors' levels deeper than 0.1 eV were 0.4 eV from measured ones on average, and anion vacancies' 0.2 eV."}, "notes": ["Charges from +4 to −2 were calculated, in a supercell of 48 atoms whose images lie 12.6 Å apart. There, at one mean-value k-point, away from Γ, VASP relaxed 27 defect structures with PBEsol, and then, with r²SCAN, the best at each charge that the defect held. A relaxation stops, often at its first step in the second functional, once it is predicted to gain under 4 meV more in the first or 8 meV in the second, and that gain is counted. One that runs out of steps may have up to 50 meV left. The size correction (after Kumagai and Oba) uses a static permittivity of 22 to 26 by axis."], "caution": "Some of these results are doubtful; see the notes after them.", "structure": {"cell": {"a": 8.132, "b": 5.142, "c": 9.58}, "sites": [["Sr", "4c", 0.0187, 0.25, 0.1739], ["Sr", "4c", 0.1506, 0.25, 0.5785], ["Si", "4c", 0.2532, 0.25, 0.8985]], "relaxed_in": "r²SCAN", "starting_structure": "a measured one from the Crystallography Open Database"}, "values": {"host_band_gap_eV": 0.76, "stable_charges": [2, 1, 0], "transition_levels": [{"charges": "+2/+1", "above_valence_band_eV": null, "below_conduction_band_eV": null}, {"charges": "+1/0", "above_valence_band_eV": 0.65, "below_conduction_band_eV": 0.11}]}, "ground_state": {"method": "r²SCAN", "program": "our DFT code", "energy_above_hull_meV_per_atom": 0, "magnetic_order": "none"}, "notes_on_the_results": {"notes": ["VASP then ran DD-RSH-CAM on six of the defect's structures and on the perfect cell, with the atoms held. Those are the states that were stable in r²SCAN or might become so, and the hybrid hasn't tested any other charge. The valence-band top is the perfect cell's highest level, moved by r²SCAN's step from its k-point to the true top, and the gap of 0.8 eV is DD-RSH-CAM's by our DFT code. DD-RSH-CAM's share of exact exchange falls from 100% at short range to 8% at long range, which is the inverse of the crystal's electronic permittivity, and is half way between at 0.4 Å.", "A carrier that is widely spread in r²SCAN isn't shown to be localised in the hybrid. In so small a cell its exchange with itself and the size correction then make its level too deep, so that isn't settled.", "As the Fermi level rises through the gap, the defect's charge goes from +2 to +1, then 0. (+2/+1) isn't settled, and came out 0.27 eV above the valence-band top and 0.49 eV below the conduction-band bottom. (+1/0) lies 0.65 eV above the valence-band top and 0.11 eV below the conduction-band bottom. No negative state was found to be stable in the gap (though the crossing (0/−1) lies only 0.13 eV inside the conduction band).", "Counting from the valence-band top, the study from r²SCAN's energies, in HSE06's gap of 0.8 eV, has (+2/+1) at 0.19 eV; (+1/0) at 0.72 eV. That puts (+2/+1) 0.63 eV and (+1/0) 0.09 eV below HSE06's conduction-band bottom.", "At a charge of 0, it has 1 Si at 1.87 Å and 4 Sr at 2.64 to 2.94 Å, where Si had 9 Sr at 3.18 to 3.83 Å (of which 5 Sr are now 5.32 to 5.73 Å away), and lies 3.5 Å off the site. At a charge of +1, with one unpaired electron and 57% of the atoms' spin on one C, it has 1 Si at 1.86 Å and 4 Sr at 2.68 to 2.92 Å, where Si had 9 Sr at 3.18 to 3.83 Å (of which 5 Sr are now 5.34 to 5.71 Å away), and lies 3.5 Å off the site. At a charge of +2, with two unpaired electrons and 51% of the atoms' spin on one C, it has 1 Si at 1.83 Å and 4 Sr at 2.71 to 3.00 Å, where Si had 9 Sr at 3.18 to 3.83 Å (of which 5 Sr are now 5.30 to 5.75 Å away), and lies 3.5 Å off the site.", "That near the valence-band top, and at so high a charge, (+2/+1) may not lie in the gap at all, given the error of the correction for the cell's size.", "Each charge's spin was chosen at a k-point that splits degenerate levels, and in PBEsol unless another came close there, so a higher one may be the true one. At a charge of 0, +1 and +2 it has moved so far that it is really an interstitial beside a vacancy. An electron that might trap itself beside it wasn't sought. Only the nearest neighbours are listed, so longer bonds may be left out.", "The remaining notes are on the crystal's structure and ground state.", "At its size, the gap in r²SCAN is typically 20 to 40% too narrow, by our tests, and can be under half the real one."]}, "run_times": {"this_property": ["Our DFT code, r²SCAN DFPT permittivity and Born charges with their ground state (12 atoms, 108 k-points, further k-points of its own for the field's response): 41 s on 16 vCPUs (AMD EPYC).", "Our DFT code, RPA@r²SCAN dielectric matrix at one q-point with its ground state (12 atoms, 2 k-points, 1,671 empty bands, 150 eV screening cutoff): 59 s on 16 vCPUs (AMD EPYC).", "Our DFT code, DD-RSH-CAM single point (12 atoms, 54 k-points): 67 s on 32 vCPUs (AMD EPYC).", "Our DFT code, DD-RSH-CAM's screened stand-in single point with band energies (12 atoms, 54 k-points, bands at 3 k-points): 1.9 min on 32 vCPUs (AMD EPYC).", "Our DFT code, r²SCAN single point (12 atoms, 24 k-points): 4 s on 4 vCPUs (Intel Xeon 6975P-C).", "Our DFT code, HSE06 single point with band energies (12 atoms, 54 k-points, bands at 3 k-points): 86 s on 32 vCPUs (AMD EPYC).", "Our DFT code, r²SCAN single point with band energies (12 atoms, 54 k-points, bands at 4 k-points): 6 s on 4 vCPUs (AMD EPYC 9R45).", "Our DFT code, r²SCAN DFPT Γ-point phonons, permittivity and Born charges with their ground state (12 atoms, 108 k-points, further k-points of its own for the field's response): 5.6 min on 4 vCPUs (Intel Xeon 6975P-C).", "pydefect, finite-size charge corrections, 41 runs: 2 to 4 s each on 4 vCPUs (AMD EPYC), summing to 1.8 min.", "Its runs, timed or not, include those on the perfect crystal, and the semilocal search for the defect's structures."]}}